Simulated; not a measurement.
{"formula": "LiAlSeS", "space_group": "Cc", "property": "relaxed structure and formation energy", "method": {"name": "r²SCAN", "program": "dft", "known_error": "On compounds other than oxides and halides in our tests, it missed measured formation enthalpies by 0.06 eV per atom and volumes by 1.6% on average. Its competing phases and elements may have used any of our builds. Put on one zero, their energies agreed within 0.13 meV per atom in nine of ten, but about one magnetic run in fifty ended in another state."}, "notes": ["A learned potential took the relaxation's first steps, and DFT finished it. No distortion of lower symmetry was looked for, except any that an order of spins or orbitals brings, so the crystal may be unstable against one.", "The hull is built from a list of measured and predicted phases of these elements, in the same method. Most of those were relaxed by a learned potential and then loosely by DFT, which in a few left the potential's cell as it was.", "The formation energy is relative to bcc Li, fcc Al, trigonal Se and orthorhombic S₈.", "Our list of phases has no other structure of this formula, so none was compared.", "The gap in r²SCAN is typically 20 to 30% too narrow, by our tests."], "values": {"formation_energy_eV_per_atom": -1.365, "energy_above_hull_meV_per_atom": 5, "cohesive_energy_eV_per_atom": 4.03, "band_gap_eV": 3.67, "gap_is_direct": false, "least_direct_gap_eV": 3.69, "density_g_per_cm3": 2.81, "volume_Å3_per_atom": 21.44, "magnetic_order": "none", "dimensions_of_bonding": 3, "is_polar": true, "nearest_neighbours_Å": {"Al–S": 2.27, "Al–Se": 2.39, "Li–S": 2.45}, "neighbours": {"Li": "2 S at 2.45 Å and 2 Se at 2.55 and 2.56 Å [LiS₂Se₂ tetrahedron, angles 101 to 117°]", "Al": "2 S at 2.27 Å and 2 Se at 2.39 Å [AlS₂Se₂ tetrahedron]", "Se": "2 Al at 2.39 Å and 2 Li at 2.55 and 2.56 Å", "S": "2 Al at 2.27 Å and 2 Li at 2.45 Å"}, "shortest_distances_of_other_pairs_Å": {"Li–Al": 3.76, "Al–Al": 3.8, "Li–Li": 3.82}, "lowest_mixture_of_other_formulas": [{"formula": "LiAlS2", "space_group": "Pna2_1", "share_of_atoms": 0.5, "formation_energy_eV_per_atom": -1.475, "structure_is_from": "the Materials Project"}, {"formula": "LiAlSe2", "space_group": "Pna2_1", "share_of_atoms": 0.5, "formation_energy_eV_per_atom": -1.265, "structure_is_from": "the Materials Project"}], "energy_above_that_mixture_meV_per_atom": 5}, "structure": {"cell": {"a": 8.087, "b": 8.093, "c": 6.558, "beta": 126.96}, "sites": [["Li", "4a", 0, 0.1357, 0], ["Al", "4a", 0.0166, 0.3809, 0.4999], ["Se", "4a", 0.1483, 0.1345, 0.7496], ["S", "4a", 0.1234, 0.391, 0.2502]], "relaxed_in": "r²SCAN", "before_relaxation": {"source": "a calculated one, made by putting other elements into a structure from the Materials Project or the Crystallography Open Database and relaxing it with the learned potential PET-OMat", "space_group": "Cc", "cell": {"a": 8.141, "b": 8.146, "c": 6.604, "beta": 127.02}, "sites": [["Li", "4a", 0, 0.1364, 0], ["Al", "4a", 0.0178, 0.3814, 0.5], ["Se", "4a", 0.1484, 0.1341, 0.7496], ["S", "4a", 0.1243, 0.3905, 0.2503]]}}, "notes_on_the_results": {"notes": ["Through its 2 Se and 2 S, Li shares corners with 4 Li (Li–S/Se–Li 101 to 102°) and 8 Al. Through its 2 Se and 2 S, Al shares corners with 8 Li and 4 Al (Al–S/Se–Al 112 to 114°).", "No moments survive from a start with parallel spins.", "The band gap is indirect, from the zone-boundary point k = (0, 1, 0) to Γ. The least direct gap lies at Γ. Here k is in the reciprocal axes of the conventional cell."]}, "run_times": {"relaxation_and_ground_state": ["The learned potential PET-MAD, first guess at the structure, which DFT may not use (8 atoms): 15 s on 4 vCPUs (Intel Xeon).", "r²SCAN single point, 2 runs (8 atoms): 13 s (245 k-points) and 19 s (60 k-points, spin-polarised) on 4 vCPUs.", "r²SCAN relaxation (8 atoms, 60 k-points, 4 steps): 9 s on 4 vCPUs (AMD EPYC).", "r²SCAN single point with band energies, 2 runs (8 atoms, 60 k-points): 9 s (bands at 19 k-points) and 25 s (bands at 116 k-points) on 4 vCPUs (Intel Xeon).", "Together these used 6.0 vCPU-minutes."]}}